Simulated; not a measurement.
{"formula": "Rb4AgNp3O12", "space_group": "Im-3m", "property": "magnetic ground state among collinear orders", "method": {"name": "r²SCAN+U (U = 1 eV on Np)", "program": "dft", "known_error": "Our tests don't give its error for the magnetic order of a compound of Np or Pu, and it can choose the wrong order, or give one to a crystal that really has none."}, "notes": ["The moments are spins alone, and a site's is that within a sphere whose radius is about 0.4 of its atom's shortest bond.", "The values with spin–orbit coupling rest on a further run, with no atom moved and the spins started along c. All the others leave it out. A small change in an actinide's spin doesn't show that the coupling matters little.", "The moments on neptunium are the spins alone, without the orbital moment, which opposes the spin and is usually as large or larger. The real moments on neptunium, and their order, may be quite different, or they may vanish."], "caution": "Some of these results are doubtful; see the notes after them.", "structure": {"cell": {"a": 8.614}, "sites": [["Rb", "8c", 0.25, 0.25, 0.25], ["Ag", "2a", 0, 0, 0], ["Np", "6b", 0, 0.5, 0.5], ["O", "12d", 0.25, 0, 0.5], ["O", "12e", 0.2787, 0, 0]], "relaxed_in": "r²SCAN+U (U = 1 eV on Np)", "starting_structure": "a calculated one from the Alexandria database"}, "values": {"magnetic_order": "antiferromagnetic", "kind_of_order_is_decided_in_this_method": true, "net_moment_μB_per_formula_unit": 0.0, "site_moments_μB": {"Ag": [0.22, -0.22], "Np": [1.04, -1.04]}, "with_spin_orbit": {"sizes_of_spin_moments_μB": {"Ag": 0.19, "Np": 0.97}}, "without_it_on_the_same_k_points": {"sizes_of_spin_moments_μB": {"Ag": 0.22, "Np": 1.04}}, "list_of_orders": [{"order": "the ground state's order (spins opposed in all of the Np–Np pairs at 4.31 Å)", "energy_meV_per_magnetic_atom": -18.0}, {"order": "parallel spins", "energy_meV_per_magnetic_atom": 0}, {"order": "spins opposed in 2/3 of the Np–Np pairs at 4.31 Å", "energy_meV_per_magnetic_atom": 5.2}, {"order": "spins opposed in 1/3 of the Np–Np pairs at 4.31 Å", "energy_meV_per_magnetic_atom": 15.8}]}, "ground_state": {"method": "r²SCAN+U", "program": "dft", "energy_above_hull_meV_per_atom": 17}, "notes_on_the_results": {"notes": ["By their coarse meshes of k-points, the list's energies can be several meV off.", "Spins are opposed in all of the Np–Np pairs at 4.31 Å and in none at 6.09 Å. The spins form alternating (111) layers, 2.5 Å apart. The pairs that O bridges at over 140° are Ag–O–Np at 4.31 Å (180°), all parallel; and Np–O–Np at 4.31 Å (180°), all opposed.", "This is the lowest state found from five collinear starts. The list's distances and energies, per Np, are from rougher runs with fewer k-points, on the structure relaxed from parallel spins. With the full k-points, and relaxed only where that promised a gain, this state lies 18.2 meV per Np below parallel spins. Relaxing this order promised next to no gain, so its structure is the one to which the parallel start relaxed. The list leaves out the state without moments, which lies at +583.", "The electrons with a U may settle in several states, and this is the lowest that a search found in this cell.", "The ground state's Fermi level lies about 0.2 eV below a gap of about 1.7 eV, with 2 holes between them for every 40 atoms. A functional without exact exchange, or a high symmetry, can spread out a carrier that the real crystal traps.", "The crystal comes out as a metal with its U, which suits insulators: a U favours moments, and an order of charges or orbitals that would open a gap can be missed."]}}